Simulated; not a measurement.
{"formula": "TaCoAs", "space_group": "P-62m", "property": "electric field gradients and quadrupole couplings", "method": {"name": "r²SCAN", "program": "dft", "known_error": "In our tests on 74 crystals, 83 quadrupole couplings of various elements lay typically 10% from the measured ones, and within 25% four times in five, though small ones can be far off."}, "notes": ["The gradients are for atoms at rest. Vzz is the tensor's principal value of largest size. A coupling is the size of eQVzz/h, for the isotope's tabulated quadrupole moment Q (Stone, IAEA, INDC(NDS)-0833, 2021). A site's number counts its element's sites in the structure's order.", "Spin–orbit coupling is left out, which can move the gradients at and beside Ta. In our tests it moved some heavy elements' by next to nothing, and Bi's in Bi₂Se₃ by over half.", "The remaining notes are on the crystal's structure and ground state.", "r²SCAN puts the magnetic metals Cr, Fe and Co too low in energy beside many of their compounds, so one that has been made can seem unstable, most of all where that element is among its competing phases."], "caution": "Some of these results are doubtful; see the notes after them.", "values": {"sites": {"Ta": {"Vzz_1e21_V_per_m2": -17.1, "asymmetry": 0.18, "isotope": "181Ta", "quadrupole_coupling_size_MHz": 1312, "highest_NQR_line_MHz": 280}, "Co": {"Vzz_1e21_V_per_m2": 0.98, "asymmetry": 0.35, "isotope": "59Co", "quadrupole_coupling_size_MHz": 9.91, "highest_NQR_line_MHz": 2.1}, "As1": {"Vzz_1e21_V_per_m2": 6.39, "asymmetry": 0.0, "Vzz_axis": "along c", "isotope": "75As", "quadrupole_coupling_size_MHz": 48.1, "highest_NQR_line_MHz": 24.0}, "As2": {"Vzz_1e21_V_per_m2": 0.18, "asymmetry": 0.0, "Vzz_axis": "along c", "isotope": "75As", "quadrupole_coupling_size_MHz": 1.32, "highest_NQR_line_MHz": 0.659}}}, "structure": {"cell": {"a": 6.205, "c": 3.739}, "sites": [["Ta", "3f", 0.4097, 0, 0], ["Co", "3g", 0.739, 0, 0.5], ["As", "1a", 0, 0, 0], ["As", "2d", "1/3", "2/3", 0.5]], "relaxed_in": "r²SCAN", "starting_structure": "a calculated one from the Open Quantum Materials Database"}, "ground_state": {"method": "r²SCAN", "program": "dft", "energy_above_hull_meV_per_atom": 146, "magnetic_order": "none"}, "notes_on_the_results": {"notes": ["By Löwdin's projections, As1's p orbital along the axis of Vzz holds 1.27 electrons, and the two across it 1.26 each on average; As2's p orbital along the axis of Vzz holds 1.24 electrons, and the two across it 1.25 each on average. These counts move charge from anions to cations, so they compare only between sites with like neighbours, and to about 0.03 electron. In our tests an imbalance of under 0.2 electron followed the gradient poorly.", "At Ta and Co, a coarser mesh of k-points may change the gradient by up to a quarter, or by 0.04 × 10²¹ V/m² where it is small.", "The remaining notes are on the crystal's structure and ground state.", "Another structure of this formula, one from the Materials Project in space group Pnma, lies 81 meV per atom below the crystal."]}, "run_times": {"this_property": ["r²SCAN single point with electric field gradients (9 atoms, 3,718 k-points): 29 s on 16 vCPUs (Intel Xeon).", "r²SCAN single point with electric field gradients (9 atoms, 1,700 k-points): 63 s on 4 vCPUs (Intel Xeon).", "r²SCAN single point (9 atoms, 832 k-points): 59 s on 4 vCPUs (Intel Xeon).", "Together these used 16 vCPU-minutes."]}}